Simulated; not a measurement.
{"formula": "V3Ni2Ir3", "space_group": "Immm", "property": "Bader charges", "method": {"name": "r²SCAN, with Bader's analysis of the density", "program": "our DFT code", "known_error": "In our tests on over 100 crystals, our DFT code's and VASP's mean charges of an element differed by 0.01 e in the median, and by about 0.3 e at most, in perchlorates, where our DFT code's match a calculation with all the electrons."}, "notes": ["A Bader charge is not an oxidation state: in a salt it's usually smaller, and in an alloy it also counts how the atoms share the space.", "Our own script averages the atoms' charges, and gives any maximum of the density on a bond between two like atoms of a non-metal or metalloid to those atoms.", "Electrons between the atoms, as in an electride, count as an atom's unless the density has a maximum there.", "The values leave out spin–orbit coupling.", "The remaining notes are on the crystal's structure and ground state.", "r²SCAN can give a metal moments that are too large, or that the real one lacks, and can choose the wrong order."], "caution": "The crystal's structure or ground state is in some doubt; see the notes after the results.", "structure": {"cell": {"a": 3.589, "b": 3.763, "c": 15.271}, "sites": [["V", "2a", 0, 0, 0], ["V", "4j", 0.5, 0, 0.3667], ["Ni", "4i", 0, 0, 0.2514], ["Ir", "2c", 0.5, 0.5, 0], ["Ir", "4j", 0.5, 0, 0.1289]], "relaxed_in": "r²SCAN", "starting_structure": "a calculated one from the Alexandria database"}, "values": {"mean_charges_e": {"V": 1.23, "Ni": -0.2, "Ir": -1.1}, "mean_basin_volumes_Å3": {"V": 9.0, "Ni": 11.3, "Ir": 17.9}}, "ground_state": {"method": "r²SCAN", "program": "our DFT code", "energy_above_hull_meV_per_atom": 70, "magnetic_order": "antiferromagnetic", "kind_of_order_is_decided_in_this_method": false}, "notes_on_the_results": {"notes": ["The remaining notes are on the crystal's structure and ground state.", "The magnetic order is undecided, since the lowest states are too close to rank with confidence."]}, "run_times": {"this_property": ["Our DFT code, r²SCAN single point with Bader charges (16 atoms, 512 k-points, spin-polarised): 2.5 min on 16 vCPUs (AMD EPYC)."]}}